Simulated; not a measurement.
{"formula": "TbB4", "space_group": "P4/mbm", "property": "relaxed structure and ground state", "method": {"name": "BLYP", "program": "our DFT code", "in_general": "The crystal is relaxed with density functional theory in our DFT code, a plane-wave PAW code, using BLYP, a GGA functional, with spin. DFT starts from a learned potential's guess (PET-MAD or PET-OMat) where that lies near the starting structure, and from the starting structure too where the guess goes far. A few collinear magnetic orders are tried wherever a moment survives, and the relaxation keeps the starting symmetry unless such an order lowers it. All this is at 0 K, for perfectly ordered crystals, without zero-point energy, spin–orbit coupling, a Hubbard U or long-range dispersion forces.", "caveats": ["Holding 4f in the core can leave false steps in formation energy against La and Lu, which keep it in the valence. We haven't measured them in BLYP. A frozen 4f shell overstates the lanthanides' contraction. In our r²SCAN tests against measured cells, insulators' volumes were typically 2% too large with Pr or Nd and 1 to 2% too small with Dy to Tm, against 0.5% too large with Y, La or Lu.", "Our PAW files hold the 4f electrons of Tb in the core, as those of a trivalent ion, so its 4f moments and levels are left out unless a method treats that shell by name."]}, "notes": ["Tb is calculated as trivalent, with its 4f electrons held in the core, so their moment and levels are left out. Its PAW file is pslibrary's, regenerated by Quantum ESPRESSO 7.5's atomic code with an added f projector that was set by agreement with VASP.", "Holding 4f in the core can leave false steps in formation energy against La and Lu, which keep it in the valence. We haven't measured them in BLYP. A frozen 4f shell overstates the lanthanides' contraction. In our r²SCAN tests against measured cells, insulators' volumes were typically 2% too large with Pr or Nd and 1 to 2% too small with Dy to Tm, against 0.5% too large with Y, La or Lu."], "values": {"volume_Å3_per_atom": 10.46, "density_g_per_cm3": 6.42, "formation_energy_eV_per_atom": -0.569, "band_gap_eV": 0.0, "magnetic_order_without_4f_moments": "none"}, "structure": {"cell": {"a": 7.165, "c": 4.076}, "sites": [["Tb", "4g", 0.1803, 0.6803, 0], ["B", "4e", 0, 0, 0.2032], ["B", "4h", 0.4125, 0.9125, 0.5], ["B", "8j", 0.0384, 0.1754, 0.5]], "relaxed_in": "BLYP", "starting_structure": "a measured one from the Crystallography Open Database", "before_relaxation": {"space_group": "P4/mbm", "cell": {"a": 7.12, "c": 4.031}, "sites": [["Tb", "4g", 0.183, 0.683, 0], ["B", "4e", 0, 0, 0.207], ["B", "4h", 0.418, 0.918, 0.5], ["B", "8j", 0.044, 0.176, 0.5]]}}, "measured": ["Measured at an unlisted temperature: a = 7.120 Å and c = 4.031 Å (Elf et al., Solid State Communications, 1981; COD 1511519). The relaxed volume is 2.4% larger. In the measured cell, the relaxed fractional coordinates put every atom within 0.06 Å of its measured place."], "notes_on_the_results": {"notes": ["Relaxed TbB₄: space group P4/mbm, 20 atoms in the primitive cell, 10.46 Å³ per atom, 6.42 g/cm³", "Neighbours: Tb has 18 B at 2.76 to 3.11 Å and 5 Tb (1 at 3.65 and 4 at 3.72 Å). B1 has 5 B (1 at 1.66 and 4 at 1.77 Å) and 4 Tb at 2.76 Å. B2 has 3 B (2 at 1.73 and 1 at 1.77 Å) and 6 Tb (4 at 2.88 and 2 at 3.11 Å). B3 has 5 B (1 at 1.73, 2 at 1.77 and 2 at 1.82 Å) and 4 Tb (2 at 2.77 and 2 at 2.87 Å).", "Formation energy: −0.569 eV per atom, from hcp Tb (space group P6_3/mmc) and α-rhombohedral B (space group R-3m).", "Magnetism: no moments survive from a start with parallel spins. Tb's 4f moment is left out, since its 4f electrons are held in the core.", "Band gap (BLYP): none, so it is a metal. Its electrons could fill whole bands, but these overlap the next by at least 0.76 eV. The density of states at the Fermi level, averaged over about 0.1 eV, is 0.10 per eV per atom."]}, "run_times": {"this_calculation": ["Our DFT code, BLYP single point, 4 runs (20 atoms): from 9 s (160 k-points, light settings) to 22 s (48 k-points, spin-polarised) on 4 vCPUs (Intel Xeon), summing to 67 s.", "Our DFT code, BLYP relaxation (20 atoms, 180 k-points, 8 steps): 10 s on 16 vCPUs (AMD EPYC).", "Our DFT code, BLYP single point with band energies (20 atoms, 216 k-points, bands at 128 k-points): 20 s on 16 vCPUs (Intel Xeon).", "Together these used 12 vCPU-minutes."]}}